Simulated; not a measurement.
{"formula": "MgMoO4", "space_group": "P2/c", "property": "the electronic and static permittivities, Born charges and optical vibrations at Γ", "method": {"name": "the dielectric response, starting from the crystal as relaxed in revPBE", "program": "our DFT code", "run_in": "revPBE", "as_run": ["Our DFT code calculated the response to a field and the vibrations at Γ by perturbation theory in revPBE, for the relaxed crystal. The k-mesh may be coarse for the vibrations. It wasn't refined further, since a small error in their forces would change the static permittivity by under 4%."], "by_quantity": ["birefringence: revPBE, of the electrons alone, at long wavelengths; in size", "refractive index: revPBE, of the electrons alone, at long wavelengths"], "in_general": "Perturbation theory gives the electronic permittivity and, except in most magnets, the Born charges. Where it can't take the ground state's functional, another stands in. Harmonic vibrations give the ions' part. Against measurements, r²SCAN's electronic permittivity was typically 5% off (HSE06's 2%), at worst 31% high or 66% low, and the top frequency 3%. Across 120 crystals, r²SCAN's static permittivity was typically 4% off below 20, and 21% above. Our DFT code gives the electrons' response and force constants. A repeat uses VASP. Our own scripts take slopes where runs give only forces or Berry phases, impose symmetry and sum rules, find the modes, and apply Gonze and Lee's formulas.", "caveats": ["This is the dense wolframite form. The usual form is in C2/m, and is calculated apart."]}, "notes": ["Our DFT code calculated the response to a field and the vibrations at Γ by perturbation theory in revPBE, for the relaxed crystal. The k-mesh may be coarse for the vibrations. It wasn't refined further, since a small error in their forces would change the static permittivity by under 4%."], "structure": {"cell": {"a": 4.78, "b": 5.842, "c": 4.959, "beta": 90.22}, "sites": [["Mg", "2e", 0, 0.182, 0.25], ["Mo", "2f", 0.5, 0.6881, 0.25], ["O", "4g", 0.2459, 0.1259, 0.5988], ["O", "4g", 0.2858, 0.3928, 0.0564]], "relaxed_in": "revPBE", "starting_structure": "a calculated one from the Materials Cloud three-dimensional crystals database, as copied in the data set Massive Atomic Diversity"}, "values": {"electronic_permittivity": 4.67, "static_permittivity": 16.9, "refractive_index": 2.161, "birefringence": 0.277, "lowest_optical_vibration_at_Γ_in_cm⁻¹": 82, "highest_vibration_at_Γ_without_the_longitudinal_shift_in_cm⁻¹": 857, "highest_vibration_at_Γ_with_the_longitudinal_shift_in_cm⁻¹": 874}, "notes_on_the_results": {"notes": ["Electronic permittivity ε∞, with the ions held: 4.42 along b, and from 4.19 to 5.40 in the plane of a and c, with a mean of 4.67. Well below the gap and above the vibrations, the mean gives a refractive index of 2.161, and the birefringence is 0.277.", "Born charges in e, as means over directions: Mg +2.77 (principal values +2.47, +2.52 and +3.30), Mo +5.38 (principal values +4.07, +5.00 and +7.06), O1 −1.95 (principal values −3.74, −1.20 and −0.92), O2 −2.12 (principal values −3.73, −1.73 and −0.89).", "Static permittivity, with the ions free and the cell held: 13.2 along b, and from 14.8 to 22.6 in the plane of a and c, with a mean of 16.9. Of the 12.2 that the ions add to the mean, 3.28 comes from the vibration at 226 cm⁻¹ (kinetic energy 80% O and 11% Mo), 2.07 from that at 155 cm⁻¹ (71% O and 24% Mg) and 1.46 from that at 218 cm⁻¹ (82% Mg). The polar vibrations' mean frequency, weighted by what each adds and taken over inverse squares, is 236 cm⁻¹.", "Optical vibrations at Γ, without the longitudinal shift, run from 82 to 857 cm⁻¹, and number 33. The lowest one's kinetic energy is 74% Mo and 19% O, and the highest one's 92% O. With the field that a long polar wave brings, the highest frequency in any direction is 874 cm⁻¹, and that vibration's kinetic energy is 79% O and 19% Mo."]}, "run_times": {"this_calculation": ["Our DFT code, revPBE DFPT Γ-point phonons, permittivity and Born charges with their ground state (12 atoms, 108 k-points, further k-points of its own for the field's response): 27 s on 16 vCPUs (AMD EPYC)."]}}